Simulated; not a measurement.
{"formula": "Cd2GeS4", "space_group": "I-42m", "property": "effective masses", "method": {"name": "r²SCAN+rVV10 without spin–orbit coupling or phonons, as the bare bands' conductivity masses, averaged over each edge's carriers at 300 K", "program": "The DFT code and BoltzTraP2 26.3.1", "known_error": "In our tests against HSE06 with spin–orbit coupling, r²SCAN's mean masses were 8% off for the electrons of 12 semiconductors and 13% off for the holes of nine, which were mostly too light."}, "notes": ["A carrier's mass is the harmonic mean over directions.", "The distance to the next band is the least at one k-point, among the states within 0.1 eV of the edge.", "Coordinates of k are in the reciprocal axes of the conventional cell.", "The remaining notes are on the crystal's structure and ground state.", "The gap in r²SCAN+rVV10 is typically 20 to 30% too narrow, by our tests."], "structure": {"cell": {"a": 5.934, "c": 9.846}, "sites": [["Cd", "4d", 0, 0.5, 0.25], ["Ge", "2a", 0, 0, 0], ["S", "8i", 0.2329, 0.2329, 0.1065]], "relaxed_in": "r²SCAN+rVV10", "starting_structure": "a calculated one, made by putting other elements into a structure from the Materials Project or the Crystallography Open Database and relaxing it with the learned potential PET-OMat"}, "values": {"electron_mass_mₑ": 0.26, "electron_masses_by_direction_mₑ": {"in the ab plane": 0.24, "along c": 0.31}, "electron_density_of_states_mass_mₑ": 0.25, "effective_density_of_conduction_states_at_300_K_per_cm3": 3.2e+18, "conduction_bottom_at": "Γ", "distance_to_the_next_conduction_band_eV": 1.25, "hole_mass_mₑ": 1.1, "hole_masses_by_direction_mₑ": {"in the ab plane": 1.2, "along c": 0.83}, "hole_density_of_states_mass_mₑ": 1.6, "effective_density_of_valence_states_at_300_K_per_cm3": 4.9e+19, "valence_top_at": "zone-boundary point k = (0.5, 0.5, 0)", "distance_to_the_next_valence_band_eV": 0.47}, "ground_state": {"method": "r²SCAN+rVV10", "program": "dft", "energy_above_hull_meV_per_atom": 6, "magnetic_order": "none"}, "run_times": {"this_property": ["r²SCAN+rVV10 single point with band energies, 2 runs (7 atoms, 75 k-points): 8 s (bands at 49 k-points) and 10 s (bands at 40 k-points) on 4 vCPUs (AMD EPYC).", "r²SCAN+rVV10 single point with band energies, 4 runs (7 atoms, 75 k-points): from 11 s (bands at 235 k-points) to 12 s (bands at 252 k-points) on 16 vCPUs (AMD EPYC), summing to 45 s.", "BoltzTraP2, band interpolation and Boltzmann transport (7 atoms, 4 bands, 536 irreducible k-points): 18 s on 4 vCPUs (Intel Xeon).", "Together these used 14 vCPU-minutes."]}}